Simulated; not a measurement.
{"formula": "AgBi2InS5", "space_group": "Cmc2_1", "property": "refractive index and optical absorption", "method": {"name": "r²SCAN with spin–orbit coupling, by independent particles, with the shift that would give HSE06's gap without the coupling, and without excitons, local fields or phonons", "program": "dft", "known_error": "In our tests it missed 15 measured gaps of compounds of Tl, Pb or Bi by 0.4 eV on average, mostly too low, and eight refractive indices were 4% too high."}, "notes": ["Each transition is smeared by 0.1 eV, which limits how well an onset is placed.", "The remaining notes are on the crystal's structure and ground state.", "r²SCAN puts Cu's and Ag's filled d levels too high, so such a compound's gap is typically 0.6 to 1.1 eV too narrow, and can close.", "With spin–orbit coupling a gap in r²SCAN is usually too narrow, so it needn't be nearer the real one than the gap without."], "caution": "Some of these results are doubtful; see the notes after them.", "values": {"refractive_index_at_long_wavelengths": 3.05, "electronic_permittivity": 9.32, "refractive_index_at_589_nm": 3.66, "refractive_index_at_589_nm_by_polarisation": {"along a": 3.74, "along b": 3.71, "along c": 3.54}, "birefringence_at_long_wavelengths": 0.187, "birefringence_at_589_nm": 0.197, "abbe_number": null, "onset_of_direct_absorption_at_1_per_μm_eV": 1.78, "onset_above_band_gap_eV": 0.25, "onset_of_direct_absorption_at_10_per_μm_eV": 2.42, "direct_absorption_at_589_nm_per_μm": 2.2, "efficiency_of_an_ideal_solar_cell_0.5_μm_thick_by_direct_absorption_percent": 23.3}, "structure": {"cell": {"a": 3.923, "b": 17.691, "c": 12.714}, "sites": [["Ag", "4a", 0, 0.0124, 0], ["Bi", "4a", 0, 0.347, 0.2778], ["Bi", "4a", 0, 0.4047, 0.7338], ["In", "4a", 0, 0.2937, 0.9828], ["S", "4a", 0, 0.0033, 0.6972], ["S", "4a", 0, 0.1453, 0.924], ["S", "4a", 0, 0.2064, 0.329], ["S", "4a", 0, 0.2192, 0.6136], ["S", "4a", 0, 0.4347, 0.9328]], "relaxed_in": "r²SCAN", "starting_structure": "a calculated one from the Alexandria database"}, "ground_state": {"method": "r²SCAN", "program": "dft", "energy_above_hull_meV_per_atom": 46, "magnetic_order": "none"}, "notes_on_the_results": {"notes": ["Every transition is moved up by 0.55 eV, which without the coupling would make the least direct gap 1.90 eV, as in HSE06. The coupling narrows r²SCAN's least direct gap by 0.33 eV, to 1.02 eV, which the shift makes 1.57 eV. It narrows r²SCAN's band gap by 0.34 eV, and the same change turns the 1.86 eV in HSE06 into 1.52 eV.", "The absorption at 589 nm is rough: near that height above the edge, a sum on this k-mesh without the coupling is up to 60% off the converged absorption. The absorption that is given below without the coupling is the converged one.", "Some polarisation reaches 1 per μm at 1.69 eV, and at 2.05 eV all of them do, a spread of 0.36 eV. By axis, it is first reached at 1.69 eV along a, 1.85 eV along b and 2.05 eV along c.", "Up to 9 eV, the mean ε₂, smoothed by 0.1 eV, has a peak of 12 at 4.4 eV.", "Light of 589 nm lies above the direct gap, so the index there is the real part of a complex one, which we haven't tested and which can change fast with the wavelength. The mean index rises by 0.5664 from 656 to 486 nm, for an Abbe number of 4.7, which doesn't count, since the crystal absorbs at or near those wavelengths.", "Sunlight (AM1.5G) offers 28.2 mA/cm² above the band gap of 1.52 eV, of which a film 500 nm thick on a mirror, with no reflection at its front, absorbs 20.7. With only the radiative loss of a perfect absorber with that gap, a film's efficiency would be 23.3%.", "Without the coupling, by the same functional and shift, absorption would reach 1 per μm at 2.40 eV, which is 0.54 eV above its band gap of 1.86 eV; the spread between polarisations would be 0.15 eV; at 589 nm the absorption would be 0.28 per μm and the index 3.35; a film's efficiency would be 12.9%."]}, "run_times": {"this_property": ["r²SCAN single point (18 atoms, 24 k-points): 15 s on 4 vCPUs (AMD EPYC).", "HSE06 single point with band energies (18 atoms, 60 k-points, bands at 6 k-points): 37 s on 32 vCPUs (AMD EPYC).", "r²SCAN+SOC single point with band energies (18 atoms, 24 k-points, with a search for the band edges over many further k-points): 28 s on 16 vCPUs (AMD EPYC).", "r²SCAN+SOC single point with independent-particle optics (18 atoms, 144 k-points, 1,152-point k-mesh for the optics, 346 bands): 19 min on 16 vCPUs (AMD EPYC).", "r²SCAN single point with independent-particle optics (18 atoms, 144 k-points, 1,152-point k-mesh for the optics, 173 bands): 3.0 min on 16 vCPUs (AMD EPYC).", "r²SCAN single point with independent-particle optics (18 atoms, 81 k-points, 173 bands, k·p interpolation between the k-points): 1.8 min on 4 vCPUs (AMD EPYC).", "Together these used 6.4 vCPU-hours."]}}